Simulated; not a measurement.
{"formula": "BiInSe2", "space_group": "C2/m", "property": "surface energy and work function", "of": {"face": "(0 0 1)", "termination": "half a plane of In, with Se at 1.14 Å beneath it as cut"}, "method": {"name": "r²SCAN+rVV10 on a slab", "program": "dft", "known_error": "In our r²SCAN tests, work functions were 0.2 eV too low on average and up to 0.7 (37 faces of 16 crystals), and five elements' mean surface energies within 21% of measurement; compounds' are untested."}, "notes": ["The surface stress is rough: in our test on one face of a metal, it went from 0.8 to 1.9 N/m with the mesh and the thickness.", "The cut leaves half of one plane on each side, and a face that ends in a whole plane can have very different values.", "The cut breaks 8.4 In–Se (2.74 to 2.78 Å) bonds per nm², for the two new faces together.", "The slab is bare and stoichiometric. A learned potential (PET-OMat) chose its cut and starting positions, from which r²SCAN+rVV10 relaxed it, with its middle held. A reconstruction may have been missed, and no other thickness was tried.", "The values leave out spin–orbit coupling."], "caution": "Some of these results are doubtful; see the notes after them.", "values": {"surface_energy_J_per_m2": 0.47, "work_function_eV": 4.58, "tensile_surface_stress_averaged_over_directions_N_per_m": -0.6, "outer_atoms_move_out_from_slab_middle_A": {"In": -1.13}}, "structure": {"cell": {"a": 17.454, "b": 4.116, "c": 6.714, "beta": 90.51}, "sites": [["Bi", "4i", 0.247, 0, 0.6695], ["In", "2a", 0, 0, 0], ["In", "2d", 0, 0.5, 0.5], ["Se", "4i", 0.0865, 0, 0.6612], ["Se", "4i", 0.4141, 0, 0.8302]], "relaxed_in": "r²SCAN+rVV10", "starting_structure": "a calculated one from the Alexandria database", "slab": {"atoms": 32, "thickness_A": 13.4, "surface_cell": {"a": 8.23, "b": 8.97, "gamma": 76.7}}}, "ground_state": {"method": "r²SCAN+rVV10", "program": "dft", "energy_above_hull_meV_per_atom": 42, "magnetic_order": "none"}, "notes_on_the_results": {"notes": ["Relaxing moves In atoms by up to 1.7 Å, so the values are of a face that has rearranged, and may no longer end as it was cut.", "The slab has a gap of 0.15 eV, at whose middle the Fermi level is taken.", "Another cut of this face gives 0.42 J/m², as the mean of its two sides.", "Another cut of this face gives 0.48 J/m², as the mean of its two sides.", "The remaining notes are on the crystal's structure and ground state.", "Spin–orbit coupling takes the ground state's density of states at the Fermi level from 0.02 to 0.04 per eV per atom."]}, "run_times": {"this_property": ["The learned potential PET-OMat, first guess at the structure, which DFT may not use (8 atoms): 8 s on 4 vCPUs (Intel Xeon).", "The learned potential PET-OMat, screening and relaxations of candidate slabs, 3 runs (at most 128 atoms): from 54 s (1 face) to 6.2 min (15 faces) on 16 vCPUs (AMD EPYC), summing to 8.1 min.", "r²SCAN+rVV10 relaxation in a fixed cell, 5 runs (cell with vacuum): from 34 s (16 atoms, 45 k-points, 8 steps) to 4.9 min (32 atoms, 25 k-points, 7 steps) on 16 vCPUs, summing to 12 min.", "r²SCAN+rVV10 single point, 9 runs: from 20 s (8 atoms, 980 k-points) to 2.1 min (32 atoms, 49 k-points, cell with vacuum) on 16 vCPUs, summing to 11 min.", "r²SCAN+rVV10 single point with band energies (32 atoms, 49 k-points, bands at 20 k-points, cell with vacuum): 3.8 min on 16 vCPUs (Intel Xeon).", "Together these used 9.4 vCPU-hours.", "These runs were for 5 cuts of its faces together."]}}